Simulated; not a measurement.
{"formula": "Cs2ThI8", "space_group": "C2/m", "property": "electric field gradients and quadrupole couplings", "method": {"name": "r²SCAN+rVV10", "program": "dft", "known_error": "In our tests on 74 crystals, 83 quadrupole couplings of various elements lay typically 10% from the measured ones, and within 25% four times in five, though small ones can be far off."}, "notes": ["The gradients are for atoms at rest. Vzz is the tensor's principal value of largest size. A coupling is the size of eQVzz/h, for the isotope's tabulated quadrupole moment Q (Stone, IAEA, INDC(NDS)-0833, 2021). A site's number counts its element's sites in the structure's order.", "Spin–orbit coupling is left out, which can move the gradients at and beside Th and I. In our tests it moved some heavy elements' by next to nothing, and Bi's in Bi₂Se₃ by over half.", "We haven't compared a gradient at Th with measurement, so the known error doesn't cover it.", "The remaining notes are on the crystal's structure and ground state.", "The gap of a halide in r²SCAN+rVV10 is typically 25 to 35% too narrow, by our tests."], "caution": "The crystal's structure or ground state is in some doubt; see the notes after the results.", "structure": {"cell": {"a": 10.837, "b": 11.09, "c": 9.588, "beta": 106.13}, "sites": [["Cs", "4i", 0.2091, 0, 0.6022], ["Th", "2a", 0, 0, 0], ["I", "4i", 0.2863, 0, 1.005], ["I", "4i", 0.4274, 0, 0.3551], ["I", "8j", 0.0557, 0.1886, 0.2449]], "relaxed_in": "r²SCAN+rVV10", "starting_structure": "a calculated one from the Alexandria database"}, "values": {"sites": {"Cs": {"Vzz_1e21_V_per_m2": -5.22, "asymmetry": 0.08, "isotope": "133Cs", "quadrupole_coupling_size_MHz": 0.433, "highest_NQR_line_MHz": 0.093}, "Th": {"Vzz_1e21_V_per_m2": -7.23, "asymmetry": 0.67, "isotope": "229Th", "quadrupole_coupling_size_MHz": 544, "highest_NQR_line_MHz": 152}, "I1": {"Vzz_1e21_V_per_m2": -19.1, "asymmetry": 0.75, "Vzz_axis": "along b", "isotope": "127I", "quadrupole_coupling_size_MHz": 317, "highest_NQR_line_MHz": 87.4}, "I2": {"Vzz_1e21_V_per_m2": 122, "asymmetry": 0.11, "Vzz_axis": "towards a neighbouring I", "isotope": "127I", "quadrupole_coupling_size_MHz": 2022, "highest_NQR_line_MHz": 605}, "I3": {"Vzz_1e21_V_per_m2": 12.1, "asymmetry": 0.64, "Vzz_axis": "towards a neighbouring Th", "isotope": "127I", "quadrupole_coupling_size_MHz": 201, "highest_NQR_line_MHz": 56.5}}}, "ground_state": {"method": "r²SCAN+rVV10", "program": "dft", "energy_above_hull_meV_per_atom": 67, "magnetic_order": "none"}, "notes_on_the_results": {"notes": ["By Löwdin's projections, I1's p orbital along the axis of Vzz holds 1.86 electrons, and the two across it 1.69 each on average; I2's p orbital along the axis of Vzz holds 1.16 electrons, and the two across it 1.91 each on average; I3's p orbital along the axis of Vzz holds 1.69 electrons, and the two across it 1.81 each on average. These counts move charge from anions to cations, so they compare only between sites with like neighbours, and to about 0.03 electron. In our tests such counts followed large changes of a gradient, but not always those of about 10%.", "The remaining notes are on the crystal's structure and ground state.", "The crystal's relaxation moved far from the starting structure."]}, "run_times": {"this_property": ["r²SCAN+rVV10 single point with electric field gradients (11 atoms, 75 k-points): 24 s on 16 vCPUs (Intel Xeon).", "r²SCAN+rVV10 single point (11 atoms, 75 k-points): 26 s on 16 vCPUs (Intel Xeon).", "Together these used 13 vCPU-minutes."]}}